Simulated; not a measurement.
{"formula": "KLi4AlO4", "space_group": "P2_1/c", "property": "effective masses", "method": {"name": "r²SCAN without spin–orbit coupling or phonons, as the bare bands' conductivity masses, averaged over each edge's carriers at 300 K", "program": "The DFT code and BoltzTraP2 26.3.1", "known_error": "We have no test on bands as narrow as its holes', whose masses depend strongly on the functional, and whose real carriers often hop as small polarons, while in our tests the electrons' masses of 12 semiconductors were 8% off HSE06's."}, "notes": ["A carrier's mass is the harmonic mean over directions.", "The distance to the next band is the least at one k-point, among the states within 0.1 eV of the edge.", "Values are capped at 50 mₑ. A heavier mass is only rough, and the interpolation's noise can make it far too light.", "The remaining notes are on the crystal's structure and ground state.", "The gap in r²SCAN is typically 20 to 30% too narrow, by our tests."], "structure": {"cell": {"a": 5.514, "b": 15.331, "c": 10.985, "beta": 109.67}, "sites": [["K", "4e", 0.0489, 0.073, 0.1673], ["K", "4e", 0.4062, 0.7026, 0.2733], ["Li", "4e", 0.0607, 0.5772, 0.0427], ["Li", "4e", 0.0884, 0.6231, 0.7712], ["Li", "4e", 0.1073, 0.7389, 0.4777], ["Li", "4e", 0.2144, 0.1613, 0.6261], ["Li", "4e", 0.3113, 0.5205, 0.9232], ["Li", "4e", 0.328, 0.6205, 0.6276], ["Li", "4e", 0.3587, 0.0661, 0.9772], ["Li", "4e", 0.4718, 0.1535, 0.4924], ["Al", "4e", 0.1899, 0.2268, 0.8799], ["Al", "4e", 0.3841, 0.0165, 0.7033], ["O", "4e", 0.038, 0.1341, 0.9211], ["O", "4e", 0.0485, 0.0366, 0.6394], ["O", "4e", 0.0661, 0.2371, 0.7091], ["O", "4e", 0.0982, 0.1814, 0.4497], ["O", "4e", 0.4414, 0.5639, 0.1017], ["O", "4e", 0.4498, 0.6099, 0.8251], ["O", "4e", 0.4706, 0.7157, 0.5515], ["O", "4e", 0.4981, 0.0031, 0.1314]], "relaxed_in": "r²SCAN", "starting_structure": "a calculated one from the Materials Project"}, "values": {"electron_mass_mₑ": 0.57, "electron_masses_by_direction_mₑ": {"at 6° from c": 0.6, "across that direction": 0.55}, "electron_density_of_states_mass_mₑ": 0.56, "effective_density_of_conduction_states_at_300_K_per_cm3": 1e+19, "conduction_bottom_at": "Γ", "distance_to_the_next_conduction_band_eV": 0.48, "hole_mass_mₑ": 6.6, "hole_masses_by_direction_mₑ": {"at 8° from the normal to the ab plane": 3.9, "at 8° from a": 5.5, "along b": "over 50"}, "hole_density_of_states_mass_mₑ": 6.2, "effective_density_of_valence_states_at_300_K_per_cm3": 3.9e+20, "valence_top_at": "Γ", "distance_to_the_next_valence_band_eV": 0.0}, "ground_state": {"method": "r²SCAN", "program": "dft", "energy_above_hull_meV_per_atom": 3, "magnetic_order": "none"}, "notes_on_the_results": {"notes": ["Holes, whose edge lies at Γ: 3.91 mₑ at 8° from the normal to the ab plane, 5.48 at 8° from a and 67 along b, with a harmonic mean of 6.62. Their density-of-states mass, with all bands and valleys, is 6.24 mₑ. At the edge's own wavevector, the next band lies 0.02 eV lower. Among the states within 0.1 eV of the edge, that vertical distance falls to zero."]}, "run_times": {"this_property": ["r²SCAN single point with band energies, 6 runs (80 atoms, 12 k-points): from 24 s (bands at 28 k-points) to 2.2 min (bands at 320 k-points) on 16 vCPUs (AMD EPYC), summing to 8.2 min.", "BoltzTraP2, band interpolation and Boltzmann transport (80 atoms, 18 bands, 446 irreducible k-points): 16 s on 4 vCPUs (AMD EPYC).", "Together these used 2.2 vCPU-hours."]}}